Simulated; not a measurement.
{"series": "Knocking O, kicked with any ligands of its own, off α-cristobalite SiO₂(101) with 4.9 F per nm², along the normal, after a modification (added HF)", "what_changes": "the coverage, and with it the site", "about": "These values are gathered from the members' own records, and the series may have further members that aren't given here. A pair of members is compared in the methods that have both. The methods disagree on it if two put it in opposite orders, each by more than any stated margin, and it's otherwise too close to tell if one is within that margin. Signs are counted likewise. A percentage is null where the mean size is within the margin. Agreement between methods doesn't show that they're right.", "quantities": [{"quantity": "the least kick that takes it off, in eV", "methods_and_checks": ["Molecular dynamics in r²SCAN in VASP, on few k-points, with each threshold found to within 3%. Where surfaces are compared, each has one site, chosen for its few bonds to the host, and beside a foreign atom if any is. It needn't be the easiest site. A group's atoms all get the same velocity, and the threshold for a recoil of just one of them could be quite different. A sample was searched again in other functionals. Three thresholds in r²SCAN were checked against electron-beam damage. A threshold's largest part is the energy to free an atom, which was checked by 24 elements' cohesive energies, without zero-point or spin–orbit terms. In r²SCAN those are a mean of 0.36 eV (6%) off, and the differences between elements 0.51 eV (25%), of which 94% have the right sign. The three thresholds meet the marks that were set beforehand, and those differences miss theirs, of 20%. Neither check has a surface of this sort, so it's unchecked."], "members": [{"member": "none: O from atom 84, with 2 bonds to Si", "r²SCAN": 11.6}, {"member": "1 in the cell, or 0.6 per nm²: OH from atom 66, with 1 bond to Si", "r²SCAN": 8.0}, {"member": "2 in the cell, or 1.2 per nm²: H₂O from atom 66, with 0 bonds to the rest", "r²SCAN": 0.257}]}, {"quantity": "the frozen removal energy, in eV", "methods_and_checks": ["In VASP, on few k-points. The energy to take the kicked atoms far away with every atom frozen, theirs and the slab's, as single points on the r²SCAN structure. The slab and the free atoms are each neutral, and each the lowest that a few starting spins led to. The other methods start from r²SCAN's electronic states, and only rVV10 has long-range dispersion. Nothing relaxes, so it's more than a desorption energy. It can't be measured."], "members": [{"member": "none: O from atom 84, with 2 bonds to Si", "r²SCAN": 9.5, "r²SCAN+rVV10": 9.56, "PBEsol": 9.66, "RPBE": 8.74, "HSE06": 9.27}, {"member": "1 in the cell, or 0.6 per nm²: OH from atom 66, with 1 bond to Si", "r²SCAN": 5.98, "r²SCAN+rVV10": 6.05, "PBEsol": 6.27, "RPBE": 5.6, "HSE06": 5.93}, {"member": "2 in the cell, or 1.2 per nm²: H₂O from atom 66, with 0 bonds to the rest", "r²SCAN": 0.27, "r²SCAN+rVV10": 0.36, "PBEsol": 0.21, "RPBE": -0.07, "HSE06": 0.15}], "agreement": {"margin": 0.1, "all methods": {"on_each_member's_sign": {"agree": 2, "disagree": 0, "too_close_to_tell": 1}, "on_each_pair's_order": {"agree": 3, "disagree": 0}}, "r²SCAN+rVV10 against r²SCAN": {"on_each_member's_sign": {"agree": 3, "disagree": 0}, "on_each_pair's_order": {"agree": 3, "disagree": 0}, "mean_difference": 0.0733, "mean_absolute_difference_as_percent_of_the_mean_size": 1.4, "mean_absolute_difference_in_changes_between_members_as_percent_of_their_mean_size": 0.3}, "PBEsol against r²SCAN": {"on_each_member's_sign": {"agree": 3, "disagree": 0}, "on_each_pair's_order": {"agree": 3, "disagree": 0}, "mean_difference": 0.13, "mean_absolute_difference_as_percent_of_the_mean_size": 3.2, "mean_absolute_difference_in_changes_between_members_as_percent_of_their_mean_size": 3.8}, "RPBE against r²SCAN": {"on_each_member's_sign": {"agree": 2, "disagree": 0, "too_close_to_tell": 1}, "on_each_pair's_order": {"agree": 3, "disagree": 0}, "mean_difference": -0.493, "mean_absolute_difference_as_percent_of_the_mean_size": 9.4, "mean_absolute_difference_in_changes_between_members_as_percent_of_their_mean_size": 4.6}, "HSE06 against r²SCAN": {"on_each_member's_sign": {"agree": 3, "disagree": 0}, "on_each_pair's_order": {"agree": 3, "disagree": 0}, "mean_difference": -0.133, "mean_absolute_difference_as_percent_of_the_mean_size": 2.5, "mean_absolute_difference_in_changes_between_members_as_percent_of_their_mean_size": 2.0}}}]}